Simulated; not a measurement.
{"formula": "La4CuZnRh2O12", "space_group": "P-1", "property": "magnetic ordering temperature, exchange couplings and magnons", "method": {"name": "r²SCAN+U (U = 3 eV on Cu) fit to collinear orders' energies, with a classical Monte Carlo", "program": "The DFT code and UppASD 6.0.2", "known_error": "Our tests had too few crystals with such spins to give its error."}, "notes": ["The couplings are from the energies of collinear orders, with the relaxed crystal held. 25 runs were made, in cells of up to 40 atoms. The k-meshes have 84 to 150 points.", "Without a U, this fit gave KCuF₃ five times its measured temperature, so with spins on Cu its temperatures may be far too high.", "The Curie–Weiss temperature is much rougher than an ordering temperature, and can have the wrong sign where couplings compete.", "A coupling's neighbours are the number of such pairs that an atom of its first site has, on average.", "With the same couplings, quantum spins S would have mean-field and Curie–Weiss temperatures (S + 1)/S times as large as these classical ones.", "With a U the couplings and magnons may still be too strong. Classical spins order too low, which can hide that in the temperature.", "An element's sites are numbered as they come in the structure.", "The remaining notes are on the crystal's structure and ground state.", "r²SCAN+U can choose the wrong magnetic order, or give one to a crystal that really has none.", "Where Cu is beyond divalent, the gap and the moments can be false: r²SCAN with a U gave both to LaCuO₃, whose films are paramagnetic metals (Wang et al., arXiv:2504.07369, 2025)."], "caution": "Some of these results are doubtful; see the notes after them.", "structure": {"cell": {"a": 5.59, "b": 5.702, "c": 7.811, "alpha": 90.2, "beta": 90.21, "gamma": 90.89}, "sites": [["La", "2i", 0.0105, 0.551, 0.7535], ["La", "2i", 0.4903, 0.0511, 0.7521], ["Cu", "1a", 0, 0, 0], ["Zn", "1h", 0.5, 0.5, 0.5], ["Rh", "1b", 0, 0, 0.5], ["Rh", "1e", 0.5, 0.5, 0], ["O", "2i", 0.0889, 0.023, 0.2461], ["O", "2i", 0.2007, 0.2849, 0.5462], ["O", "2i", 0.2005, 0.2965, 0.9549], ["O", "2i", 0.2839, 0.7991, 0.5436], ["O", "2i", 0.3136, 0.7817, 0.9532], ["O", "2i", 0.4149, 0.5217, 0.2476]], "relaxed_in": "r²SCAN+U (U = 3 eV on Cu)", "starting_structure": "a calculated one from the Materials Project"}, "values": {"curie_temperature_K": 56, "mean_field_temperature_K": 82, "curie_weiss_temperature_K": 77, "model_keeps_the_order": true, "magnon_bandwidth_meV": 86, "spin_wave_stiffness_meV_Å2": 130, "exchange_stiffness_pJ_per_m": 0.63, "mean_spins_with_what_they_induce_μB": {"Cu": 1.0, "Rh1": 1.0, "Rh2": 1.0}, "chief_couplings": [{"pair": "Cu–Rh1", "distance_Å": 3.91, "neighbours": 2, "J_meV": 3.36}, {"pair": "Cu–Rh1", "distance_Å": 6.9, "neighbours": 2, "J_meV": 0.43}, {"pair": "Cu–Rh2", "distance_Å": 3.96, "neighbours": 2, "J_meV": 2.8}, {"pair": "Cu–Rh2", "distance_Å": 4.02, "neighbours": 2, "J_meV": 5.54}, {"pair": "Rh1–Rh2", "distance_Å": 5.55, "neighbours": 2, "J_meV": 1.31}, {"pair": "Rh1–Rh2", "distance_Å": 5.58, "neighbours": 2, "J_meV": 0.16}, {"pair": "Rh1–Rh2", "distance_Å": 5.61, "neighbours": 2, "J_meV": 0.77}, {"pair": "Rh1–Rh2", "distance_Å": 5.61, "neighbours": 2, "J_meV": 0.36}, {"pair": "Rh2–Rh2", "distance_Å": 5.7, "neighbours": 2, "J_meV": -1.02}, {"pair": "Cu–Cu", "distance_Å": 7.81, "neighbours": 2, "J_meV": 1.39}]}, "ground_state": {"method": "r²SCAN+U", "program": "dft", "energy_above_hull_meV_per_atom": 4, "magnetic_order": "ferromagnetic"}, "notes_on_the_results": {"notes": ["They are fitted to E = −Σ J e·e over pairs of unit vectors, so a positive J favours parallel spins. There are 16 couplings, out to 7.8 Å, which take in those of longer bonds. Of the couplings, 6 are too small to tell from none, and taken as none. The fit has no separate term for 4 bonds within that reach, the shortest at 6.83 Å, so their couplings are either missing or taken in by others. The fit misses the energies by 0.18 meV per spin, where those energies span 16 meV per spin. So large a misfit could hide weak couplings that matter, so the results are rough. In this method it is a metal, whose couplings can reach much further than these cells show, so the fit is rougher than an insulator's.", "All of one atom's couplings add up to: Cu +27.0, Rh1 +12.8, Rh2 +19.8 meV.", "In the model this order is stable against every small turn, so no spiral, canting or other order lies lower.", "Moments this small change their size as they turn, which the model leaves out, so the temperatures may be wrong by a factor of two or more.", "The magnons are from linear spin-wave theory without anisotropy. Their stiffness is the geometric mean of three principal values that run from 78 to 200 meV Å². The higher magnons would be broadened by the electrons' spin flips. The model holds these small moments at a fixed size, so its magnons may be far off.", "The remaining notes are on the crystal's structure and ground state.", "The crystal has moments on Rh, which has no U, and in our tests on such compounds so narrow a gap in r²SCAN+U was typically a seventh of HSE06's.", "The ground state leaves out spin–orbit coupling, which is strong on Rh, and can change or remove the moments, and with them the order and any gap."]}, "run_times": {"this_property": ["r²SCAN+U single point, 25 runs (spin-polarised): from 20 s (20 atoms, 150 k-points) to 4.3 min (40 atoms, 90 k-points) on 16 vCPUs, summing to 31 min.", "UppASD, classical Heisenberg Monte Carlo temperature scan with the model's ground state and spin waves (3 spins and 18 couplings per cell, supercells of some thousands of spins): 17 s on 16 vCPUs (AMD EPYC).", "Together these used 8.2 vCPU-hours."]}}